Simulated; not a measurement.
{"formula": "Sc3Mg3CuGe2", "space_group": "P-62m", "property": "electric field gradients and quadrupole couplings", "method": {"name": "r²SCAN", "program": "dft", "known_error": "In our tests on 74 crystals, 83 quadrupole couplings of various elements lay typically 10% from the measured ones, and within 25% four times in five, though small ones can be far off."}, "notes": ["The gradients are for atoms at rest. Vzz is the tensor's principal value of largest size. A coupling is the size of eQVzz/h, for the isotope's tabulated quadrupole moment Q (Stone, IAEA, INDC(NDS)-0833, 2021)."], "caution": "Some of these results are doubtful; see the notes after them.", "values": {"sites": {"Sc": {"Vzz_1e21_V_per_m2": -1.08, "asymmetry": 0.59, "isotope": "45Sc", "quadrupole_coupling_size_MHz": 5.75, "highest_NQR_line_MHz": 1.19}, "Mg": {"Vzz_1e21_V_per_m2": 0.71, "asymmetry": 0.37, "isotope": "25Mg", "quadrupole_coupling_size_MHz": 3.42, "highest_NQR_line_MHz": 1.0}, "Cu": {"Vzz_1e21_V_per_m2": 1.24, "asymmetry": 0.0, "Vzz_axis": "along c", "isotope": "63Cu", "quadrupole_coupling_size_MHz": 6.6, "highest_NQR_line_MHz": 3.3}, "Ge": {"Vzz_1e21_V_per_m2": -3.31, "asymmetry": 0.0, "isotope": "73Ge", "quadrupole_coupling_size_MHz": 15.7, "highest_NQR_line_MHz": 2.62}}}, "structure": {"cell": {"a": 6.979, "c": 4.041}, "sites": [["Sc", "3f", 0.4153, 0, 0], ["Mg", "3g", 0.7558, 0, 0.5], ["Cu", "1a", 0, 0, 0], ["Ge", "2d", "1/3", "2/3", 0.5]], "relaxed_in": "r²SCAN", "starting_structure": "a guess, made by putting other elements into another crystal's structure, and relaxing or resizing it with learned potentials"}, "ground_state": {"method": "r²SCAN", "program": "dft", "energy_above_hull_meV_per_atom": 0, "magnetic_order": "none"}, "notes_on_the_results": {"notes": ["By Löwdin's projections, Cu's d orbitals hold 9.78 electrons, and dxy + dx²−y² − (dxz + dyz)/2 − dz² is −0.02, with z along the axis of Vzz. These counts move charge from anions to cations, so they compare only between sites with like neighbours, and to about 0.03 electron. A positive imbalance makes Vzz more positive, but uneven p orbitals, which aren't counted, often outweigh it.", "At Sc, Mg and Ge, a coarser mesh of k-points may change the gradient by up to a quarter, or by 0.04 × 10²¹ V/m² where it is small."]}, "run_times": {"this_property": ["r²SCAN single point with electric field gradients (9 atoms, 2,880 k-points): 24 s on 16 vCPUs (AMD EPYC).", "r²SCAN single point with electric field gradients (9 atoms, 1,296 k-points): 40 s on 4 vCPUs (AMD EPYC).", "r²SCAN single point (9 atoms, 588 k-points): 29 s on 4 vCPUs (AMD EPYC).", "Together these used 11 vCPU-minutes."]}}